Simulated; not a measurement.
{"material": "amorphous SiO₂/largely crystalline HfO₂ with an oxide layer of 75% Ge and 25% Zr", "family": "dipole layers between amorphous silica and largely crystalline hafnia", "design": {"dopant": "Zr", "codopant": "Ge", "share": 75}, "added_cations_1e14_per_cm2": {"Ge": 5.44, "Zr": 1.81}, "method": "Learned potentials made this structure. NEP89 quenched the two films, and PET-MAD relaxed them, and then, with every mass set to 25 u, melted the middle of the stack at 5000 K, held it at 3200 K for 4.5 ps, cooled it to 1400 K in 9 ps and then to 100 K, and relaxed it. r²SCAN at 500 eV (PAW, Γ point, dipole correction) then relaxed it for up to 12 steps, towards 0.12 eV/Å. Atoms tagged 0 stayed where the potentials put them, and those tagged 2 moved as one body. The undoped stacks' and crystalline oxides' values were calculated beforehand in the DFT code, with the same PAW files. A threshold shift is the vacuum step of a blank, which is the same stack with a layer of HfO₂, less this stack's.", "check_against_measurements": "This method missed its check: for six elements, differences between mean shifts were 0.32 V off, where 0.25 was allowed and predicting no change gives 0.44. That supports a large change's direction, and not its size. The other quantities are unchecked. No measured shift was compared for Ge. No measured shift was compared for Zr.", "limits": "There is no silicon channel, gate metal or fixed charge, and the layer was put at the interface by hand. The potentials have no explicit long-range electrostatics. PET-MAD's energies favour large dipoles more than r²SCAN's do, so it probably exaggerates differences between layers. The slab's free faces can set its gap. The melt's height is fixed by an assumed volume for each oxide, which the added thickness mostly repeats.", "note": "This is one small glass. Its step scatters from glass to glass by 0.6 to 1.2 V, depending on the layer, so only the mean of many is a prediction. A state's shares are as the DFT code divides it among the atoms, and another division would give other shares.", "zero_of_the_shifts": "The blank only adds HfO₂ to HfO₂, which should shift nothing, yet its vacuum step lies 0.26 ± 0.05 V from that of the stack with no layer, for an unknown cause. So the zero of these shifts is unsure by about that much, and those from the blank were mostly more negative than the measured ones. This layer's mean shift is negative from the blank and positive from the stack with no layer, so the calculation doesn't show which way it moves a threshold.", "threshold_shift_of_all_cells_V": {"mean": -0.076, "standard_error": 0.07, "cells": 124, "mean_from_the_stack_with_no_layer": 0.179}, "r2SCAN": {"vacuum_step_hafnia_less_silica_eV": -1.335, "slab_gap_eV": 3.488, "highest_filled_state_shares": {"O": 0.94, "Si": 0.01, "Hf": 0.02, "Ge": 0.02, "Zr": 0.01}, "lowest_empty_state_shares": {"O": 0.48, "Si": 0.01, "Hf": 0.29, "Ge": 0.2, "Zr": 0.02}, "threshold_shift_V": -0.309, "largest_force_left_eV_per_angstrom": 0.066, "dopants": {"Ge": {"effective_coordination_number": 4.35, "oxygen_bond_angstrom": 1.79, "share_of_its_oxygens_on_Si": 0.25, "share_of_its_oxygens_on_Hf": 0.58}, "Zr": {"effective_coordination_number": 5.37, "oxygen_bond_angstrom": 2.079, "share_of_its_oxygens_on_Si": 0.17, "share_of_its_oxygens_on_Hf": 0.5}}, "Si_O_Si_bridges": 43, "oxygens_on_one_Si": 10, "O_O_bonds": 0}, "structure_from_the_learned_potentials": {"cell_angstrom": [10.5, 10.5, 29.0], "elements": "O O O O O O Si Si Si O O O Si O Si Si Si Si O O O O O Si O O O Si O O Si O O O Si O O O Si O O Si O O O O O Si Si O Si O O O O O Si O O Si O Si O Si Si Si O O Si O O O O Hf Hf O Hf Hf O O Hf O O O Hf O O O O O O O Hf O Hf O O O O O Hf Hf O O O Hf Hf Hf O Hf O Hf O O O Hf O Hf O O O O O Hf O O O O O Hf O O Hf O Hf O O O Hf O O Hf Hf O O O O O O O Ge O O O Zr O Ge Ge O O O Ge Ge Ge O O O Zr", "tags": "110011000000110100011000011101011011011011000001000010111000010101010111122221121222212121222121212221222112111121121212212111122212111111112212111111111111111111111111", "positions_angstrom": [[0.563, 5.602, 11.935], [2.928, 5.366, 10.522], [2.245, 6.961, 5.89], [9.739, 0.756, 5.104], [9.392, 10.119, 11.586], [7.078, 9.984, 10.006], [4.377, 3.445, 6.672], [8.325, 4.834, 6.452], [2.793, 5.748, 6.819], [3.972, 4.904, 6.04], [1.731, 2.239, 8.742], [9.006, 8.667, 5.432], [0.936, 1.026, 15.36], [7.817, 6.898, 13.378], [6.05, 4.673, 8.68], [3.988, 0.374, 11.958], [5.438, 9.182, 6.508], [8.047, 7.608, 6.229], [8.058, 1.578, 6.875], [1.007, 1.265, 11.115], [3.97, 7.734, 10.492], [2.16, 9.079, 7.641], [0.265, 2.458, 6.68], [9.608, 6.411, 8.463], [4.755, 3.789, 8.232], [7.002, 3.879, 9.744], [2.77, 6.856, 12.663], [10.465, 0.143, 10.534], [3.973, 8.956, 5.833], [8.624, 4.297, 11.805], [6.451, 1.424, 6.752], [7.586, 1.891, 11.431], [6.145, 4.872, 14.818], [10.213, 9.863, 7.311], [9.905, 4.931, 11.033], [0.137, 3.751, 10.195], [1.187, 9.284, 5.233], [5.46, 5.942, 9.464], [2.854, 2.682, 13.398], [9.506, 5.06, 7.565], [9.375, 6.062, 10.006], [2.195, 5.482, 11.992], [5.422, 9.258, 8.151], [1.712, 4.614, 7.29], [3.032, 2.526, 6.558], [6.487, 8.022, 6.102], [5.645, 2.652, 6.04], [3.896, 6.365, 9.641], [9.346, 2.083, 6.014], [3.34, 6.514, 8.131], [2.411, 8.58, 6.105], [6.914, 4.845, 7.299], [3.107, 9.507, 12.126], [8.411, 7.38, 7.838], [0.646, 9.402, 9.795], [4.964, 10.247, 16.338], [0.581, 2.26, 9.869], [0.404, 7.352, 8.234], [8.251, 6.157, 5.515], [1.647, 2.975, 7.313], [6.047, 0.08, 5.949], [3.75, 8.019, 12.081], [5.942, 1.275, 8.285], [7.288, 3.48, 11.285], [10.173, 9.781, 5.69], [5.71, 10.456, 9.231], [8.738, 3.546, 5.53], [4.69, 0.292, 10.465], [0.667, 8.96, 8.255], [3.265, 1.808, 12.087], [0.54, 10.032, 14.867], [1.952, 0.915, 16.652], [4.184, 2.883, 14.338], [2.013, 4.501, 22.364], [9.01, 4.495, 22.37], [0.261, 0.359, 22.072], [0.266, 7.084, 23.465], [3.774, 3.43, 19.743], [10.358, 6.522, 18.889], [7.264, 5.61, 22.085], [7.191, 3.014, 19.667], [7.264, 0.361, 22.079], [5.515, 5.94, 23.896], [0.245, 3.081, 21.881], [3.762, 1.831, 23.465], [9.017, 4.767, 16.232], [2.011, 0.691, 23.882], [7.689, 6.629, 19.144], [5.51, 3.129, 23.85], [1.952, 4.371, 20.269], [2.021, 8.384, 23.828], [3.78, 8.333, 21.877], [0.257, 1.832, 23.464], [6.871, 8.93, 15.135], [3.771, 7.086, 23.465], [2.222, 7.123, 19.686], [9.016, 8.382, 23.842], [1.37, 6.61, 16.601], [2.017, 5.944, 23.888], [2.004, 3.131, 23.831], [5.516, 9.746, 22.361], [0.298, 8.21, 19.765], [9.012, 0.686, 23.89], [3.765, 0.361, 22.07], [5.521, 8.382, 23.84], [5.87, 0.323, 18.326], [1.832, 5.728, 18.241], [5.516, 4.495, 22.373], [7.037, 0.962, 16.71], [1.829, 0.376, 18.528], [10.465, 1.047, 18.973], [7.836, 5.824, 15.167], [5.507, 0.686, 23.888], [1.981, 9.585, 20.283], [6.963, 4.381, 18.149], [7.26, 1.832, 23.472], [5.708, 9.608, 20.194], [9.012, 9.745, 22.363], [2.276, 2.037, 19.513], [9.019, 5.939, 23.894], [3.77, 3.082, 21.884], [5.478, 7.153, 20.016], [3.768, 5.608, 22.08], [3.814, 8.328, 19.777], [7.528, 1.067, 19.229], [9.115, 9.608, 16.97], [8.933, 2.948, 18.378], [9.003, 3.129, 23.848], [7.258, 3.079, 21.887], [2.014, 9.75, 22.357], [9.016, 4.198, 20.291], [0.262, 5.607, 22.079], [0.295, 2.975, 19.695], [2.613, 8.723, 15.65], [8.937, 1.126, 17.443], [0.904, 9.057, 18.015], [3.735, 9.908, 18.394], [5.568, 4.347, 20.278], [9.019, 5.056, 18.18], [5.163, 2.08, 19.046], [0.26, 8.332, 21.879], [7.268, 7.086, 23.472], [5.75, 5.965, 18.392], [7.27, 8.33, 21.882], [5.992, 3.865, 12.178], [6.869, 8.923, 18.133], [1.674, 1.973, 14.237], [3.816, 4.9, 18.318], [4.286, 7.536, 17.743], [6.897, 2.211, 14.268], [7.76, 0.181, 11.434], [9.836, 1.247, 9.458], [0.54, 4.19, 18.137], [9.131, 7.439, 15.834], [0.533, 8.433, 16.118], [8.894, 8.975, 20.16], [5.772, 3.487, 13.89], [6.801, 8.251, 13.433], [4.923, 0.339, 13.281], [5.178, 7.949, 12.886], [6.836, 6.764, 16.667], [3.849, 8.952, 16.748], [7.187, 8.212, 19.916], [7.826, 8.403, 16.66], [10.07, 1.692, 15.944], [7.25, 9.922, 12.95], [2.468, 4.163, 12.867], [6.19, 0.458, 14.786]]}, "structure_after_r2SCAN": {"cell_angstrom": [10.5, 10.5, 29.0], "elements": "O O O O O O Si Si Si O O O Si O Si Si Si Si O O O O O Si O O O Si O O Si O O O Si O O O Si O O Si O O O O O Si Si O Si O O O O O Si O O Si O Si O Si Si Si O O Si O O O O Hf Hf O Hf Hf O O Hf O O O Hf O O O O O O O Hf O Hf O O O O O Hf Hf O O O Hf Hf Hf O Hf O Hf O O O Hf O Hf O O O O O Hf O O O O O Hf O O Hf O Hf O O O Hf O O Hf Hf O O O O O O O Ge O O O Zr O Ge Ge O O O Ge Ge Ge O O O Zr", "tags": "110011000000110100011000011101011011011011000001000010111000010101010111122221121222212121222121212221222112111121121212212111122212111111112212111111111111111111111111", "positions_angstrom": [[0.557, 5.679, 11.926], [2.913, 5.463, 10.51], [2.245, 6.961, 5.89], [9.739, 0.756, 5.104], [9.403, 10.155, 11.583], [7.117, 10.007, 9.957], [4.377, 3.445, 6.672], [8.325, 4.834, 6.452], [2.793, 5.748, 6.819], [3.972, 4.904, 6.04], [1.731, 2.239, 8.742], [9.006, 8.667, 5.432], [0.947, 1.192, 15.215], [7.807, 7.037, 13.228], [6.05, 4.673, 8.68], [3.991, 0.49, 11.918], [5.438, 9.182, 6.508], [8.047, 7.608, 6.229], [8.058, 1.578, 6.875], [1.055, 1.268, 11.114], [3.993, 7.811, 10.456], [2.16, 9.079, 7.641], [0.265, 2.458, 6.68], [9.608, 6.411, 8.463], [4.755, 3.789, 8.232], [7.039, 3.908, 9.718], [2.733, 7.002, 12.617], [10.499, 0.158, 10.545], [3.973, 8.956, 5.833], [8.643, 4.327, 11.812], [6.451, 1.424, 6.752], [7.584, 1.949, 11.397], [6.174, 5.042, 14.748], [10.213, 9.863, 7.311], [9.921, 4.958, 11.039], [0.181, 3.771, 10.231], [1.187, 9.284, 5.233], [5.462, 5.95, 9.46], [2.905, 2.82, 13.321], [9.506, 5.06, 7.565], [9.368, 6.065, 10.001], [2.19, 5.608, 11.974], [5.422, 9.258, 8.151], [1.712, 4.614, 7.29], [3.032, 2.526, 6.558], [6.487, 8.022, 6.102], [5.645, 2.652, 6.04], [3.911, 6.422, 9.634], [9.346, 2.083, 6.014], [3.34, 6.514, 8.131], [2.411, 8.58, 6.105], [6.914, 4.845, 7.299], [3.087, 9.632, 12.061], [8.411, 7.38, 7.838], [0.653, 9.41, 9.792], [5.006, 10.436, 16.207], [0.605, 2.278, 9.891], [0.404, 7.352, 8.234], [8.251, 6.157, 5.515], [1.647, 2.975, 7.313], [6.047, 0.08, 5.949], [3.731, 8.146, 12.033], [5.942, 1.275, 8.285], [7.301, 3.536, 11.266], [10.173, 9.781, 5.69], [5.725, 10.46, 9.22], [8.738, 3.546, 5.53], [4.732, 0.335, 10.452], [0.667, 8.96, 8.255], [3.321, 1.961, 11.998], [0.552, 10.204, 14.71], [1.975, 1.109, 16.492], [4.214, 3.015, 14.287], [2.057, 4.735, 22.195], [9.054, 4.729, 22.201], [0.305, 0.594, 21.904], [0.311, 7.318, 23.297], [3.823, 3.644, 19.582], [10.397, 6.764, 18.688], [7.308, 5.844, 21.916], [7.238, 3.218, 19.507], [7.308, 0.595, 21.91], [5.56, 6.175, 23.728], [0.29, 3.315, 21.712], [3.807, 2.066, 23.296], [9.08, 4.948, 16.093], [2.055, 0.926, 23.714], [7.735, 6.822, 19.02], [5.554, 3.363, 23.681], [1.997, 4.597, 20.101], [2.066, 8.618, 23.66], [3.824, 8.568, 21.708], [0.302, 2.067, 23.296], [6.892, 9.073, 15.041], [3.815, 7.32, 23.296], [2.259, 7.344, 19.517], [9.061, 8.616, 23.674], [1.438, 6.815, 16.439], [2.061, 6.179, 23.72], [2.049, 3.365, 23.662], [5.561, 9.98, 22.192], [0.346, 8.433, 19.593], [9.057, 0.92, 23.721], [3.81, 0.595, 21.902], [5.565, 8.617, 23.671], [5.901, 0.527, 18.188], [1.882, 5.939, 18.078], [5.56, 4.73, 22.204], [7.093, 1.137, 16.584], [1.889, 0.592, 18.371], [10.528, 1.258, 18.819], [7.896, 5.986, 15.038], [5.552, 0.92, 23.719], [2.026, 9.813, 20.116], [7.011, 4.581, 18.001], [7.304, 2.066, 23.303], [5.732, 9.832, 20.035], [9.056, 9.98, 22.194], [2.329, 2.266, 19.332], [9.064, 6.173, 23.725], [3.815, 3.316, 21.715], [5.524, 7.372, 19.868], [3.812, 5.842, 21.911], [3.856, 8.536, 19.616], [7.564, 1.267, 19.093], [9.162, 9.764, 16.851], [8.973, 3.137, 18.233], [9.048, 3.364, 23.679], [7.303, 3.313, 21.718], [2.059, 9.984, 22.188], [9.068, 4.43, 20.121], [0.307, 5.841, 21.91], [0.344, 3.192, 19.535], [2.658, 8.942, 15.478], [8.986, 1.292, 17.329], [0.963, 9.277, 17.85], [3.775, 10.109, 18.234], [5.613, 4.581, 20.108], [9.06, 5.27, 18.042], [5.211, 2.298, 18.885], [0.305, 8.566, 21.711], [7.313, 7.32, 23.303], [5.78, 6.15, 18.262], [7.314, 8.565, 21.713], [5.998, 3.967, 12.123], [6.902, 9.114, 17.991], [1.683, 2.127, 14.095], [3.861, 5.107, 18.16], [4.328, 7.73, 17.59], [6.936, 2.38, 14.184], [7.792, 0.252, 11.36], [9.853, 1.27, 9.483], [0.575, 4.41, 17.987], [9.173, 7.62, 15.654], [0.568, 8.61, 15.964], [8.936, 9.188, 19.987], [5.794, 3.645, 13.847], [6.78, 8.377, 13.351], [4.901, 0.469, 13.248], [5.145, 8.072, 12.854], [6.911, 6.916, 16.548], [3.887, 9.137, 16.589], [7.232, 8.413, 19.754], [7.872, 8.558, 16.532], [10.077, 1.852, 15.798], [7.205, 10.042, 12.859], [2.521, 4.314, 12.847], [6.245, 0.612, 14.683]]}, "run_times": ["melt and quench of 2 cells with the learned potential PET-MAD, 64 runs (168 atoms): 2,061 to 5,232 s each on 4 vCPUs (AMD EPYC, Intel Xeon).", "r²SCAN relaxation, 128 runs (168 atoms): 105 to 713 s each on 16 vCPUs (AMD EPYC, Intel Xeon).", "HSE06 single point, 3 runs (168 atoms): 410 to 518 s each on 16 vCPUs (AMD EPYC)."]}